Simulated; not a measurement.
{"formula": "Li4Al3Ge3O12I", "space_group": "P-43n", "property": "vacancy", "of": {"defect": "Al vacancy", "ends_as": "another defect, in which one Li atom has moved into the empty site", "charge": 0}, "method": {"name": "r²SCAN supercell, relaxed in a fixed cell", "program": "dft", "known_error": "In 25 pure metals the vacancy's energy was 0.3 eV from the measured one on average and up to 1.1 eV off, and five vacancies other than O's in compounds with a gap were 0.2 to 1.1 eV too low; no alloy or metallic compound was checked, and of magnetic compounds only two oxides, whose O vacancies were 0.3 and 0.9 eV too high."}, "notes": ["It is in a supercell of 92 atoms that repeats every 12.3 Å.", "In the compound the chemical potential of Al is at most its element's, and wherever it is lower, the vacancy costs less by as much.", "Only the neutral defect was calculated, though in a crystal with a gap a charged one may cost less.", "The values leave out spin–orbit coupling.", "The remaining notes are on the crystal's structure and ground state.", "The gap in r²SCAN is typically 20 to 30% too narrow, by our tests.", "With spin–orbit coupling a gap in r²SCAN is usually too narrow, so it needn't be nearer the real one than the gap without."], "caution": "Some of these results are doubtful; see the notes after them.", "values": {"formation_energy_with_its_atom_put_in_its_element_eV": 11.57, "the_same_with_no_atom_moved_eV": 14.17, "element_as": "fcc Al (space group Fm-3m)", "change_of_net_moment_muB": 1.0}, "structure": {"cell": {"a": 8.725}, "sites": [["Li", "8e", 0.1897, 0.1897, 0.1897], ["Al", "6c", 0.25, 0.5, 0], ["Ge", "6d", 0.25, 0, 0.5], ["O", "24i", 0.0926, 0.3602, 0.6404], ["I", "2a", 0, 0, 0]], "relaxed_in": "r²SCAN", "starting_structure": "a calculated one from the Materials Project"}, "ground_state": {"method": "r²SCAN", "program": "dft", "energy_above_hull_meV_per_atom": 0, "magnetic_order": "none"}, "notes_on_the_results": {"notes": ["Relaxing moves the nearest atoms: 4 O by 0.14 Å outwards on average. One Li atom has left its own site and ends in the empty one. The distances that shorten by 0.4 Å or more, to under 3.6 Å, are 1 Li–O from 4.29 to 1.85 Å, 1 Li–O from 4.57 to 1.85 Å, 1 Li–O from 3.24 to 1.86 Å, 1 I–O from 3.95 to 1.98 Å, 1 Ge–Li from 5.83 to 2.98 Å, 1 Li–Li from 6.35 to 3.07 Å and 10 more, which may include new bonds. Further out, 1 Li and 1 I move by 1.8 to 3.3 Å.", "The crystal's gap in r²SCAN is 3.91 eV, and the vacancy leaves 2.0 empty states in it, about 2.4 eV above the valence band, and 1.0 empty states about 0.2 eV above the valence band. Its filled levels lie up to about 0.2 eV above the valence band.", "Many real oxides, nitrides and halides trap a hole on one or two anions beside a cation's vacancy, and a functional without exact exchange tends to spread it. So such a vacancy's empty levels may lie much deeper in the gap, and nothing here shows that it is a shallow acceptor.", "A learned potential (PET-OMat) gave DFT its first guess. It also pushed the atoms around this vacancy to look for other minima, and the lowest that it reached in that way led DFT to a higher form. Three further starting structures for DFT had a new bond between two of the vacancy's anions, or one anion moved into the empty site. Those gave no clearly lower form. The potential also relaxed nearby atoms of other elements into the empty site. Only its lowest result was a further starting structure for DFT, with one Li moved in from 3.2 Å away. That led to the lowest form. A form with the site still empty could persist behind a barrier, which wasn't calculated. Such a search can miss a still lower form. Also relaxed: the same site from a pushed guess, 1.54 eV higher (its largest move is O's 0.85 Å and its shortest new contact is O–O at 1.48 Å); the same site from its first guess, 2.01 eV higher (its largest move is O's 0.30 Å); the same site from a starting structure with bonded anions, 2.10 eV higher (its largest move is O's 1.11 Å and its shortest new contact is O–O at 1.48 Å). Part of that comparison is only on the relaxation's coarser k-points.", "The remaining notes are on the crystal's structure and ground state.", "The competing phase LiI in space group P6_3mc has its ions in tetrahedra, and isn't the usual form, which is rock salt.", "The ground state's band edges weren't searched for again with spin–orbit coupling, so its gap with that may be too wide."]}, "run_times": {"this_property": ["The learned potential PET-OMat, relaxations of a supercell with a vacancy (91 atoms, 1 defect position): 3.0 min on 16 vCPUs (AMD EPYC).", "r²SCAN relaxation in a fixed cell, 12 runs (91 atoms, 2×2×2 k-mesh): from 31 s (8 steps) to 2.1 min (17 steps) on 16 vCPUs (AMD EPYC), summing to 14 min.", "r²SCAN single point, 18 runs (91 atoms, spin-polarised): from 25 s to 94 s (both of those: 2×2×2 k-mesh) on 16 vCPUs, summing to 15 min.", "r²SCAN single point, 2 runs (46 atoms): 20 s (16 k-points) and 22 s (32 k-points) on 4 vCPUs (AMD EPYC).", "r²SCAN relaxation in a fixed cell, 3 runs (2×2×2 k-mesh): from 66 s (92 atoms, 12 steps) to 5.0 min (91 atoms, spin-polarised, 7 steps) on 16 vCPUs (Intel Xeon), summing to 8.0 min.", "r²SCAN single point, 5 runs (91 atoms, 2×2×2 k-mesh, spin-polarised): 2.1 to 8.1 min each on 4 vCPUs (Intel Xeon), summing to 23 min.", "r²SCAN single point (91 atoms, 16 k-points, spin-polarised): 11 min on 16 vCPUs (Intel Xeon).", "Together these used 15 vCPU-hours.", "Its runs, timed or not, include those on the perfect crystal, but not any shared ones behind its element's energy.", "Besides those, the learned potential PET-OMat, relaxations with an atom of another element moved into the empty site: 23 min on 16 vCPUs (AMD EPYC), for 64 vacancies at once."]}}